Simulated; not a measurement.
{"material": "monolayer GeSe on Pd(111)", "family": "contacts to monolayer semiconductors", "design": {"channel": "GeSe", "contact": "Pd", "face": null}, "system": "monolayer GeSe on Pd(111)", "channel": "GeSe", "contact": "Pd", "contact_structure": "fcc", "contact_face": "(111)", "method": "One unstrained sheet on a slab of the contact, relaxed in r²SCAN+rVV10 by our DFT code, with 0.1 eV of Gaussian smearing, from a structure that the learned potential PET-MAD had chosen and relaxed. The Fermi level and the electrostatic potential are from r²SCAN+rVV10 single points in our DFT code. The work of separation is from r²SCAN+rVV10 single points on the whole and its two parts, in our DFT code. The free sheet's HSE06 band edges, from our DFT code, with corrections for spin–orbit coupling and the k-mesh from r²SCAN+rVV10 in VASP 6.6.1 (our patched build), are placed by the electrostatic potential at the sheet's innermost atoms. The values are the cells' weighted mean.", "check_against_measurements": {"summary": "Against published spectra of 18 monolayers on clean conductors (such as those of Bruix et al.), hole barriers were 0.20 eV off (root mean square, and 0.64 at worst), and the change from one channel to another 0.13 eV off, while three monolayer transistors' electron barriers (Xing et al. and Liu et al.) were 0.16 to 0.63 eV under the calculated ones. The change from one contact to another is much less sure: in those spectra it was 0.23 eV off, no better than predicting no change (0.20), and in devices, mostly of thicker flakes that were calculated as one sheet, it was 0.34 eV off against 0.42, a gain that rests on one laboratory's series, with only 5 of 14 large calculated changes measured at half their size or more. One more measured contact gave no result, as its relaxation didn't settle. A later comparison, with one spectrum each of MoSSe, WSSe, PtTe₂, phosphorene, arsenene and PbI₂ (such as that of Sakano et al.), was worse: their hole barriers were 0.38 eV off (0.73 for phosphorene), and a change of channel 0.41 eV, against 0.73 for predicting none. Beyond those, only the dichalcogenides of Mo and W, PtSe₂, InSe and GaSe were compared. The other properties, the metallic compounds and most of the other contacts weren't.", "properties": {"electron barrier": {"bar": "missed, with an error of 0.23 eV in a change of contact in spectra, against 0.20 for predicting no change, though it met the bar in devices and, over all the spectra, for a change of channel", "least_change_taken_as_resolved": "0.45 eV"}, "hole barrier": {"bar": "missed, with an error of 0.23 eV in a change of contact in spectra, against 0.20 for predicting no change, though it met the bar in devices and, over all the spectra, for a change of channel", "least_change_taken_as_resolved": "0.45 eV"}}, "failed": {"a barrier's change between two contacts, against spectra": "an error in a change of 0.23 eV, against a bar of 0.40 and 0.20 for predicting no change, though it beat that against devices"}}, "limits": "This is an ideal, clean and static contact to an undoped sheet, unlike a metal that is evaporated straight onto one. The free sheet's edges are moved rigidly, which leaves out the contact's screening of the gap and the mixing of their states. Barriers read from transistors can be far lower. Only pure Fe, Co and Ni have spin, and no charge density wave is looked for, though a contact's free top layer can relax into one. The sheet can shift one thin slab's work function by up to about 0.3 eV.", "caution": "Some of these results are doubtful; see the notes after them.", "definitions": "The electron barrier is the sheet's conduction edge less the Fermi level, and the hole barrier the Fermi level less its valence edge. The spacing is between the two facing planes of atoms. Each element of the sheet's lower face counts as a plane of its own, and the spacing is to the mean height of whichever lies lower. The work of separation parts the two without letting either relax.", "free_sheet": {"structure": "puckered", "lattice_A": [3.768, 4.628], "ionisation_energy_eV": 5.114, "electron_affinity_eV": 3.244}, "values": {"electron_barrier_eV": 0.877, "hole_barrier_eV": 0.993, "work_function_of_slab_underside_eV": 5.324, "vacuum_level_change_on_adding_sheet_eV": -1.019, "rigid_work_of_separation_J_per_m2": 2.328, "spacing_between_outer_planes_A": 1.858}, "cells": [{"contact_thickness": "4 planes", "contact_strains": [0.0277, -0.0285], "area_A2": 52.32, "weight": 0.5, "values": {"electron_barrier_eV": 0.853, "hole_barrier_eV": 1.017, "work_function_of_slab_underside_eV": 5.319, "vacuum_level_change_on_adding_sheet_eV": -1.038, "rigid_work_of_separation_J_per_m2": 2.313, "spacing_between_outer_planes_A": 1.85}, "largest_force_eV_per_A": 0.01, "structure_from_learned_potential": {"cell_A": [[0.0, 4.628, 0.0], [-11.305, 0.0, 0.0], [0.0, 0.0, 25.872]], "symbols": ["Ge", "Ge", "Se", "Se", "Ge", "Ge", "Se", "Se", "Ge", "Ge", "Se", "Se", "Pd", "Pd", "Pd", "Pd", "Pd", "Pd", "Pd", "Pd", "Pd", "Pd", "Pd", "Pd", "Pd", "Pd", "Pd", "Pd", "Pd", "Pd", "Pd", "Pd", "Pd", "Pd", "Pd", "Pd", "Pd", "Pd", "Pd", "Pd", "Pd", "Pd", "Pd", "Pd"], "positions_A": [[-15.917, 3.317, 15.85], [-14.127, 5.44, 18.872], [-16.046, 3.858, 18.39], [-14.125, 6.193, 16.48], [-12.336, 3.325, 15.851], [-10.327, 5.551, 18.617], [-12.201, 3.862, 18.391], [-10.454, 6.148, 16.097], [-8.474, 3.233, 15.687], [-6.617, 5.55, 18.618], [-8.47, 3.888, 18.321], [-6.5, 6.142, 16.098], [-1.46, 2.352, 13.685], [-0.001, 0.073, 14.075], [-4.196, 2.35, 13.682], [-2.826, 0.029, 14.581], [-7.045, 2.389, 13.755], [-5.647, 0.071, 14.079], [-9.91, 2.391, 13.755], [-8.477, 0.102, 13.807], [0.0, 3.085, 11.538], [-9.892, 0.771, 11.538], [-2.826, 3.085, 11.538], [-1.413, 0.771, 11.538], [-5.652, 3.085, 11.538], [-4.239, 0.771, 11.538], [-8.479, 3.085, 11.538], [-7.066, 0.771, 11.538], [-9.892, 3.857, 9.274], [-8.479, 1.543, 9.274], [-1.413, 3.857, 9.274], [0.0, 1.543, 9.274], [-4.239, 3.857, 9.274], [-2.826, 1.543, 9.274], [-7.066, 3.857, 9.274], [-5.652, 1.543, 9.274], [-8.479, 0.0, 7.0], [-7.066, 2.314, 7.0], [0.0, 0.0, 7.0], [-9.892, 2.314, 7.0], [-2.826, 0.0, 7.0], [-1.413, 2.314, 7.0], [-5.652, 0.0, 7.0], [-4.239, 2.314, 7.0]]}, "structure_after_dft": {"cell_A": [[0.0, 4.628, 0.0], [-11.305, 0.0, 0.0], [0.0, 0.0, 25.872]], "symbols": ["Ge", "Ge", "Se", "Se", "Ge", "Ge", "Se", "Se", "Ge", "Ge", "Se", "Se", "Pd", "Pd", "Pd", "Pd", "Pd", "Pd", "Pd", "Pd", "Pd", "Pd", "Pd", "Pd", "Pd", "Pd", "Pd", "Pd", "Pd", "Pd", "Pd", "Pd", "Pd", "Pd", "Pd", "Pd", "Pd", "Pd", "Pd", "Pd", "Pd", "Pd", "Pd", "Pd"], "positions_A": [[-15.905, 3.295, 15.83], [-14.132, 5.412, 18.903], [-16.045, 3.836, 18.38], [-14.131, 6.192, 16.505], [-12.358, 3.295, 15.83], [-10.333, 5.496, 18.648], [-12.219, 3.836, 18.38], [-10.457, 6.178, 16.145], [-8.479, 3.157, 15.652], [-6.626, 5.496, 18.648], [-8.48, 3.849, 18.226], [-6.5, 6.179, 16.145], [-1.446, 2.323, 13.669], [-0.001, 0.044, 14.073], [-4.207, 2.323, 13.669], [-2.827, 0.01, 14.575], [-7.054, 2.364, 13.746], [-5.652, 0.044, 14.072], [-9.904, 2.364, 13.746], [-8.479, 0.078, 13.813], [0.0, 3.085, 11.526], [-9.892, 0.771, 11.526], [-2.826, 3.085, 11.526], [-1.413, 0.771, 11.526], [-5.652, 3.085, 11.526], [-4.239, 0.771, 11.526], [-8.479, 3.085, 11.526], [-7.066, 0.771, 11.526], [-9.892, 3.857, 9.278], [-8.479, 1.543, 9.278], [-1.413, 3.857, 9.278], [0.0, 1.543, 9.278], [-4.239, 3.857, 9.278], [-2.826, 1.543, 9.278], [-7.066, 3.857, 9.278], [-5.652, 1.543, 9.278], [-8.479, 0.0, 7.015], [-7.066, 2.314, 7.015], [0.0, 0.0, 7.015], [-9.892, 2.314, 7.015], [-2.826, 0.0, 7.015], [-1.413, 2.314, 7.015], [-5.652, 0.0, 7.015], [-4.239, 2.314, 7.015]]}}, {"contact_thickness": "5 planes", "contact_strains": [0.0277, -0.0285], "area_A2": 52.32, "weight": 0.5, "values": {"electron_barrier_eV": 0.901, "hole_barrier_eV": 0.969, "work_function_of_slab_underside_eV": 5.329, "vacuum_level_change_on_adding_sheet_eV": -0.999, "rigid_work_of_separation_J_per_m2": 2.342, "spacing_between_outer_planes_A": 1.865}, "largest_force_eV_per_A": 0.017, "structure_from_learned_potential": {"cell_A": [[0.0, 4.628, 0.0], [-11.305, 0.0, 0.0], [0.0, 0.0, 28.133]], "symbols": ["Ge", "Ge", "Se", "Se", "Ge", "Ge", "Se", "Se", "Ge", "Ge", "Se", "Se", "Pd", "Pd", "Pd", "Pd", "Pd", "Pd", "Pd", "Pd", "Pd", "Pd", "Pd", "Pd", "Pd", "Pd", "Pd", "Pd", "Pd", "Pd", "Pd", "Pd", "Pd", "Pd", "Pd", "Pd", "Pd", "Pd", "Pd", "Pd", "Pd", "Pd", "Pd", "Pd", "Pd", "Pd", "Pd", "Pd", "Pd", "Pd", "Pd", "Pd"], "positions_A": [[-7.429, 3.315, 18.115], [-5.64, 5.44, 21.133], [-7.558, 3.854, 20.652], [-5.638, 6.191, 18.74], [-3.849, 3.324, 18.111], [-1.842, 5.544, 20.879], [-3.718, 3.856, 20.656], [-1.968, 6.144, 18.359], [0.005, 3.233, 17.949], [1.868, 5.541, 20.877], [0.014, 3.879, 20.58], [1.987, 6.143, 18.359], [-1.432, 2.394, 16.017], [0.001, 0.105, 16.072], [-4.284, 2.353, 15.948], [-2.829, 0.074, 16.33], [-7.02, 2.35, 15.946], [-5.648, 0.028, 16.841], [-9.872, 2.391, 16.018], [-8.473, 0.07, 16.349], [0.0, 3.085, 13.799], [-9.892, 0.771, 13.799], [-2.826, 3.085, 13.799], [-1.413, 0.771, 13.799], [-5.652, 3.085, 13.799], [-4.239, 0.771, 13.799], [-8.479, 3.085, 13.799], [-7.066, 0.771, 13.799], [-9.892, 3.857, 11.528], [-8.479, 1.543, 11.528], [-1.413, 3.857, 11.528], [0.0, 1.543, 11.528], [-4.239, 3.857, 11.528], [-2.826, 1.543, 11.528], [-7.066, 3.857, 11.528], [-5.652, 1.543, 11.528], [-8.479, 0.0, 9.275], [-7.066, 2.314, 9.275], [0.0, 0.0, 9.275], [-9.892, 2.314, 9.275], [-2.826, 0.0, 9.275], [-1.413, 2.314, 9.275], [-5.652, 0.0, 9.275], [-4.239, 2.314, 9.275], [-7.066, 0.771, 7.0], [-5.652, 3.085, 7.0], [-9.892, 0.771, 7.0], [-8.479, 3.085, 7.0], [-1.413, 0.771, 7.0], [0.0, 3.085, 7.0], [-4.239, 0.771, 7.0], [-2.826, 3.085, 7.0]]}, "structure_after_dft": {"cell_A": [[0.0, 4.628, 0.0], [-11.305, 0.0, 0.0], [0.0, 0.0, 28.133]], "symbols": ["Ge", "Ge", "Se", "Se", "Ge", "Ge", "Se", "Se", "Ge", "Ge", "Se", "Se", "Pd", "Pd", "Pd", "Pd", "Pd", "Pd", "Pd", "Pd", "Pd", "Pd", "Pd", "Pd", "Pd", "Pd", "Pd", "Pd", "Pd", "Pd", "Pd", "Pd", "Pd", "Pd", "Pd", "Pd", "Pd", "Pd", "Pd", "Pd", "Pd", "Pd", "Pd", "Pd", "Pd", "Pd", "Pd", "Pd", "Pd", "Pd", "Pd", "Pd"], "positions_A": [[-7.428, 3.298, 18.086], [-5.648, 5.419, 21.159], [-7.563, 3.847, 20.64], [-5.648, 6.195, 18.759], [-3.869, 3.299, 18.084], [-1.85, 5.511, 20.917], [-3.733, 3.848, 20.641], [-1.962, 6.182, 18.4], [0.003, 3.173, 17.936], [1.859, 5.511, 20.916], [0.004, 3.862, 20.542], [1.971, 6.182, 18.398], [-1.424, 2.356, 16.003], [0.0, 0.065, 16.064], [-4.271, 2.33, 15.926], [-2.831, 0.042, 16.304], [-7.033, 2.33, 15.925], [-5.651, 0.022, 16.825], [-9.88, 2.356, 16.003], [-8.474, 0.042, 16.31], [0.0, 3.085, 13.78], [-9.892, 0.771, 13.78], [-2.826, 3.085, 13.78], [-1.413, 0.771, 13.78], [-5.652, 3.085, 13.78], [-4.239, 0.771, 13.78], [-8.479, 3.085, 13.78], [-7.066, 0.771, 13.78], [-9.892, 3.857, 11.529], [-8.479, 1.543, 11.529], [-1.413, 3.857, 11.529], [0.0, 1.543, 11.529], [-4.239, 3.857, 11.529], [-2.826, 1.543, 11.529], [-7.066, 3.857, 11.529], [-5.652, 1.543, 11.529], [-8.479, 0.0, 9.284], [-7.066, 2.314, 9.284], [0.0, 0.0, 9.284], [-9.892, 2.314, 9.284], [-2.826, 0.0, 9.284], [-1.413, 2.314, 9.284], [-5.652, 0.0, 9.284], [-4.239, 2.314, 9.284], [-7.066, 0.771, 7.025], [-5.652, 3.085, 7.025], [-9.892, 0.771, 7.025], [-8.479, 3.085, 7.025], [-1.413, 0.771, 7.025], [0.0, 3.085, 7.025], [-4.239, 0.771, 7.025], [-2.826, 3.085, 7.025]]}}], "notes_on_the_results": {"notes": ["in the first cell, the contact's top atoms have rearranged, by up to 0.66 Å over the learned potential's relaxation and DFT's, while the slab's underside was held flat, so the barriers and the step in the vacuum level include any change that this makes in the contact", "in the first cell, the atoms of the sheet's two lowest planes lie from 1.73 to 2.58 Å over the contact's top plane, and the barriers are means over places that differ by up to 0.03 eV", "in the second cell, the contact's top atoms have rearranged, by up to 0.66 Å over the learned potential's relaxation and DFT's, while the slab's underside was held flat, so the barriers and the step in the vacuum level include any change that this makes in the contact", "in the second cell, the atoms of the sheet's two lowest planes lie from 1.77 to 2.59 Å over the contact's top plane, and the barriers are means over places that differ by up to 0.04 eV", "the sheet is bound by over 2 J/m², so mixed states probably fill its gap, and the barriers only say where the free sheet's edges would lie"]}, "run_times": ["starting structure from the learned potential PET-MAD, 2 runs (44 to 52 atoms): 51 to 55 s each on 16 vCPUs (AMD EPYC).", "r²SCAN+rVV10 relaxation in our DFT code, 2 runs (44 to 52 atoms): 177 to 219 s each on 16 vCPUs (AMD EPYC).", "r²SCAN+rVV10 single point in our DFT code, 2 runs (44 to 52 atoms): 172 to 254 s each on 16 vCPUs (AMD EPYC, Intel Xeon).", "r²SCAN+rVV10 single points on the whole and its two parts in our DFT code, 2 runs (44 to 52 atoms): 188 to 274 s each on 16 vCPUs (AMD EPYC, Intel Xeon)."]}